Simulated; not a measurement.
{"material": "KTaO₃/SrSnO₃ on SrSnO₃(001)", "family": "junctions of perovskite oxides", "design": {"substrate": "SrSnO3", "face": "001", "first": "KTaO3", "second": "SrSnO3"}, "junction": "KTaO₃/SrSnO₃ on SrSnO₃(001)", "structure": "perovskite", "substrate": "SrSnO₃", "face": "(001)", "method": {"program": "dft", "version": "0.2.0 for most permittivities and relaxations of superlattices", "settings": "PAW at 520 eV. Each layer is relaxed in r²SCAN as a strained bulk crystal. Its band edges are those of a dielectric-dependent hybrid, which is PBE0 with its share of exact exchange set once to the inverse of the layer's electronic permittivity in r²SCAN. r²SCAN adds the shifts from a finer k-mesh and from spin–orbit coupling. The potentials at the atoms of an r²SCAN superlattice line up the two layers, whose middles are held while the interfaces relax, and the barriers are the mean of its two interfaces'."}, "check_against_measurements": {"summary": "The barrier for holes was compared with five measured junctions (Schafranek et al., 2011; Treske et al., 2015; Baniecki et al., 2017; Kim et al., 2019; Hoffmann et al., 2026), which are too few for a verdict. Two of the five are photoemission values that their authors think 0.3 and 0.4 eV too small, and two more junctions were left out since laboratories disagree. Its mean error was 0.58 eV in a value, more than the measured values' mean size of 0.34 eV, and 0.43 eV in a change between two junctions, which beats predicting no change (0.73 eV) only through one of the five. Two barriers calculated as 1.1 eV were measured as 0.16 and 0.30 eV, and one calculated as −0.54 eV as 0.15 eV. HSE06, which hadn't been chosen beforehand, did better on the same five, with 0.37 eV in a value and 0.16 eV in a change. The barrier for electrons did worse than predicting no change, with a mean error of 1.2 eV on six junctions, whose values were derived from valence offsets and gaps, or from tunnelling fits that their authors call underestimates (Kim et al., 2017 and 2019; Cho et al., 2021). Alloys and the gaps are unchecked.", "properties": {"barrier for holes": {"bar": "missed, with too few cases, an error in a change of 0.43 eV, against a bar of 0.35 and 0.73 for predicting no change, and an error in a value of 0.58 eV, against a bar of 0.17", "least_change_taken_as_resolved": "0.75 eV"}}, "failed": {"barrier for electrons": "an error in a change of 0.83 eV, against a bar of 0.13 and 0.27 for predicting no change"}}, "warnings": "An alloy is one small ordered cell, the interfaces are undoped, and the atoms don't vibrate. Whether a layer could be grown, or would relax its strain, separate or take another structure, is untested. Each bulk layer keeps a centre of inversion, so a ferroelectric is calculated unpolarised. The superlattice's free planes can polarise. In five junctions with a titanate, barring their moves in the plane changed the r²SCAN line-up by up to 0.05 eV. Relaxed in the DFT code's r²SCAN, eleven alloys' lattice constants lay from 0.1% below to 0.8% above the interpolated ones, so an alloy's strains can be out by that much. Two B cations in equal amounts are in rock-salt order, whose gap may be far from a random alloy's. The layers share an AO plane at one interface and a BO₂ plane at the other, and the barriers are the mean of the two. Those planes leave no charge even where the cations' valences differ, so any electron gas is left out.", "definitions": "The barrier for electrons is the second layer's conduction edge less the first's, and that for holes is the first's valence edge less the second's. Of the four methods, the last is the result, and the only one that the check against measurements speaks of. The substrate only sets the lattice in the plane. Strain is positive under tension, against a lattice that in an alloy is interpolated linearly between calculated ones.", "barriers_from_the_first_layer_into_the_second_eV": {"r²SCAN": {"electrons": 0.028, "holes": 0.079}, "HSE06": {"electrons": -0.13, "holes": 0.203}, "dielectric-dependent hybrid": {"electrons": -0.021, "holes": 0.502}, "that hybrid with spin–orbit coupling": {"electrons": 0.124, "holes": 0.499}}, "calculated_alignment": "straddling (type I)", "layers": [{"material": "KTaO₃", "is_an_ordered_model_of_an_alloy": false, "strains_along_the_cell_vectors_in_the_plane_percent": [1.42, 1.42], "principal_strains_in_the_plane_percent": [1.42, 1.42], "strain_along_the_growth_percent": -0.49, "mean_bonds_A": {"Ta–O": 2.011}, "mean_B_O_B_angles_degrees": {"in the plane": 180.0, "across the plane": 180.0}, "electronic_permittivity_r2scan": 4.95, "share_of_exact_exchange": 0.202, "orbitals_of_the_edges_r2scan": {"valence": {"O 2p": 1.0}, "conduction": {"Ta 5d": 1.0}}, "gap_eV": {"r²SCAN": 2.524, "HSE06": 3.469, "dielectric-dependent hybrid": 3.796, "that hybrid with spin–orbit coupling": 3.658}, "structure_before_relaxing_A": {"symbols": ["O", "O", "O", "O", "O", "O", "O", "O", "O", "O", "O", "O", "Ta", "Ta", "Ta", "Ta", "K", "K", "K", "K"], "cell": [[5.723, 0.0, 0.0], [0.0, 5.723, 0.0], [0.0, 0.0, 7.912882]], "positions": [[1.287675, 1.573825, -0.197832], [4.149175, 1.287675, 0.197832], [1.573825, 4.435325, -0.197832], [4.435325, 4.149175, 0.197832], [0.286135, 0.0, 1.97822], [2.575365, 2.8615, 1.97822], [1.287675, 1.573825, 4.154273], [4.149175, 1.287675, 3.758609], [1.573825, 4.435325, 4.154273], [4.435325, 4.149175, 3.758609], [-0.286135, 0.0, 5.934661], [3.147635, 2.8615, 5.934661], [0.0, 0.0, 0.0], [2.8615, 2.8615, 0.0], [0.0, 0.0, 3.956441], [2.8615, 2.8615, 3.956441], [2.8615, 0.0, 1.97822], [0.0, 2.8615, 1.97822], [2.8615, 0.0, 5.934661], [0.0, 2.8615, 5.934661]]}, "structure_after_relaxing_A": {"symbols": ["O", "O", "O", "O", "O", "O", "O", "O", "O", "O", "O", "O", "Ta", "Ta", "Ta", "Ta", "K", "K", "K", "K"], "cell": [[5.723, 0.0, 0.0], [0.0, 5.723, 0.0], [0.0, 0.0, 7.941116]], "positions": [[1.430734, 1.430752, 7.94092], [4.292234, 1.430748, 0.000196], [1.430766, 4.292252, 7.94092], [4.292266, 4.292248, 0.000196], [0.000308, 1.4e-05, 1.985279], [2.861192, 2.861514, 1.985279], [1.430734, 1.430752, 3.970755], [4.292234, 1.430748, 3.970362], [1.430766, 4.292252, 3.970755], [4.292266, 4.292248, 3.970362], [5.722692, -1.4e-05, 5.955837], [2.861808, 2.861486, 5.955837], [0.0, -0.0, 0.0], [2.8615, 2.8615, 0.0], [0.0, -0.0, 3.970558], [2.8615, 2.8615, 3.970558], [2.861526, -7.7e-05, 1.985279], [-2.6e-05, 2.861423, 1.985279], [2.861474, 7.7e-05, 5.955837], [2.6e-05, 2.861577, 5.955837]]}}, {"material": "SrSnO₃", "is_an_ordered_model_of_an_alloy": false, "strains_along_the_cell_vectors_in_the_plane_percent": [0.0, 0.0], "principal_strains_in_the_plane_percent": [0.0, 0.0], "strain_along_the_growth_percent": -0.06, "mean_bonds_A": {"Sn–O": 2.06}, "mean_B_O_B_angles_degrees": {"in the plane": 158.3, "across the plane": 158.1}, "electronic_permittivity_r2scan": 3.98, "share_of_exact_exchange": 0.251, "orbitals_of_the_edges_r2scan": {"valence": {"O 2p": 0.992, "Sr 4p": 0.006}, "conduction": {"O 2s": 0.236, "O 2p": 0.208, "Sn 5s": 0.456, "Sr 4s": 0.007, "Sr 5s": 0.092}}, "gap_eV": {"r²SCAN": 2.631, "HSE06": 3.542, "dielectric-dependent hybrid": 4.276, "that hybrid with spin–orbit coupling": 4.281}, "structure_before_relaxing_A": {"symbols": ["O", "O", "O", "O", "O", "O", "O", "O", "O", "O", "O", "O", "Sn", "Sn", "Sn", "Sn", "Sr", "Sr", "Sr", "Sr"], "cell": [[5.723, 0.0, 0.0], [0.0, 5.723, 0.0], [0.0, 0.0, 8.094]], "positions": [[1.287675, 1.573825, -0.202339], [4.149175, 1.287675, 0.202339], [1.573825, 4.435325, -0.202339], [4.435325, 4.149175, 0.202339], [0.286166, 0.0, 2.0235], [2.575334, 2.8615, 2.0235], [1.287675, 1.573825, 4.249339], [4.149175, 1.287675, 3.844661], [1.573825, 4.435325, 4.249339], [4.435325, 4.149175, 3.844661], [-0.286166, 0.0, 6.0705], [3.147666, 2.8615, 6.0705], [0.0, 0.0, 0.0], [2.8615, 2.8615, 0.0], [0.0, 0.0, 4.047], [2.8615, 2.8615, 4.047], [2.8615, 0.0, 2.0235], [0.0, 2.8615, 2.0235], [2.8615, 0.0, 6.0705], [0.0, 2.8615, 6.0705]]}, "structure_after_relaxing_A": {"symbols": ["O", "O", "O", "O", "O", "O", "O", "O", "O", "O", "O", "O", "Sn", "Sn", "Sn", "Sn", "Sr", "Sr", "Sr", "Sr"], "cell": [[5.723, 0.0, 0.0], [0.0, 5.723, 0.0], [0.0, 0.0, 8.089537]], "positions": [[1.243903, 1.615774, 7.803698], [4.105403, 1.245726, 0.285839], [1.617597, 4.477274, 7.803698], [4.479097, 4.107226, 0.285839], [0.38416, 0.076092, 2.022384], [2.47734, 2.937592, 2.022384], [1.243903, 1.615774, 4.330608], [4.105403, 1.245726, 3.758929], [1.617597, 4.477274, 4.330608], [4.479097, 4.107226, 3.758929], [5.33884, -0.076092, 6.067153], [3.24566, 2.785408, 6.067153], [0.0, 0.0, -0.0], [2.8615, 2.8615, -0.0], [-0.0, 0.0, 4.044769], [2.8615, 2.8615, 4.044769], [2.892675, -0.151391, 2.022384], [-0.031175, 2.710109, 2.022384], [2.830325, 0.151391, 6.067153], [0.031175, 3.012891, 6.067153]]}}], "superlattice": {"thicknesses_A": {"KTaO₃": 21.8, "SrSnO₃": 26.3}, "atoms_held": [1, 3, 6, 8, 11, 14, 17, 20, 23, 26, 29, 31, 34, 36, 39, 42, 45, 48, 51, 53, 56, 59, 63, 66, 70, 73, 76, 79, 82, 85, 89, 92, 95, 98, 102, 105, 108, 111, 115, 118], "structure_before_relaxing_A": {"symbols": ["O", "O", "O", "O", "O", "O", "O", "O", "O", "O", "O", "O", "O", "O", "O", "O", "O", "O", "O", "O", "O", "O", "O", "O", "O", "O", "O", "O", "O", "O", "O", "O", "O", "Ta", "Ta", "Ta", "Ta", "Ta", "Ta", "Ta", "Ta", "Ta", "Ta", "Ta", "K", "K", "K", "K", "K", "K", "K", "K", "K", "K", "K", "O", "O", "O", "O", "O", "O", "O", "O", "O", "O", "O", "O", "O", "O", "O", "O", "O", "O", "O", "O", "O", "O", "O", "O", "O", "O", "O", "O", "O", "O", "O", "O", "O", "O", "O", "O", "O", "O", "O", "Sn", "Sn", "Sn", "Sn", "Sn", "Sn", "Sn", "Sn", "Sn", "Sn", "Sn", "Sn", "Sn", "Sr", "Sr", "Sr", "Sr", "Sr", "Sr", "Sr", "Sr", "Sr", "Sr", "Sr", "Sr", "Sr"], "cell": [[5.723, 0.0, 0.0], [0.0, 5.723, 0.0], [0.0, 0.0, 48.129064]], "positions": [[1.430734, 1.430752, 48.128868], [1.430734, 1.430752, 7.94092], [1.430734, 1.430752, 15.882036], [4.292234, 1.430748, 7.941312], [4.292234, 1.430748, 15.882428], [1.430766, 4.292252, 48.128868], [1.430766, 4.292252, 7.94092], [1.430766, 4.292252, 15.882036], [4.292266, 4.292248, 7.941312], [4.292266, 4.292248, 15.882428], [0.000308, 1.4e-05, 1.985279], [0.000308, 1.4e-05, 9.926395], [0.000308, 1.4e-05, 17.867511], [2.861192, 2.861514, 1.985279], [2.861192, 2.861514, 9.926395], [2.861192, 2.861514, 17.867511], [1.430734, 1.430752, 3.970755], [1.430734, 1.430752, 11.911871], [1.430734, 1.430752, 19.852987], [4.292234, 1.430748, 3.970362], [4.292234, 1.430748, 11.911478], [4.292234, 1.430748, 19.852594], [1.430766, 4.292252, 3.970755], [1.430766, 4.292252, 11.911871], [1.430766, 4.292252, 19.852987], [4.292266, 4.292248, 3.970362], [4.292266, 4.292248, 11.911478], [4.292266, 4.292248, 19.852594], [5.722692, 5.722986, 5.955837], [5.722692, 5.722986, 13.896953], [2.861808, 2.861486, 5.955837], [2.861808, 2.861486, 13.896953], [2.861808, 2.861486, 21.838069], [0.0, 0.0, -0.0], [0.0, 0.0, 7.941116], [0.0, 0.0, 15.882232], [2.8615, 2.8615, 7.941116], [2.8615, 2.8615, 15.882232], [0.0, 0.0, 3.970558], [0.0, 0.0, 11.911674], [0.0, 0.0, 19.85279], [2.8615, 2.8615, 3.970558], [2.8615, 2.8615, 11.911674], [2.8615, 2.8615, 19.85279], [2.861526, 5.722923, 1.985279], [2.861526, 5.722923, 9.926395], [2.861526, 5.722923, 17.867511], [5.722974, 2.861423, 1.985279], [5.722974, 2.861423, 9.926395], [5.722974, 2.861423, 17.867511], [2.861474, 7.7e-05, 5.955837], [2.861474, 7.7e-05, 13.896953], [2.6e-05, 2.861577, 5.955837], [2.6e-05, 2.861577, 13.896953], [2.6e-05, 2.861577, 21.838069], [1.243903, 1.615774, 23.574614], [1.243903, 1.615774, 31.664151], [1.243903, 1.615774, 39.753688], [4.105403, 1.245726, 24.146292], [4.105403, 1.245726, 32.235829], [4.105403, 1.245726, 40.325366], [4.105403, 1.245726, 0.285839], [1.617597, 4.477274, 23.574614], [1.617597, 4.477274, 31.664151], [1.617597, 4.477274, 39.753688], [4.479097, 4.107226, 24.146292], [4.479097, 4.107226, 32.235829], [4.479097, 4.107226, 40.325366], [4.479097, 4.107226, 0.285839], [0.38416, 0.076092, 25.882837], [0.38416, 0.076092, 33.972374], [0.38416, 0.076092, 42.061911], [2.47734, 2.937592, 25.882837], [2.47734, 2.937592, 33.972374], [2.47734, 2.937592, 42.061911], [1.243903, 1.615774, 28.191061], [1.243903, 1.615774, 36.280598], [1.243903, 1.615774, 44.370135], [4.105403, 1.245726, 27.619382], [4.105403, 1.245726, 35.708919], [4.105403, 1.245726, 43.798456], [1.617597, 4.477274, 28.191061], [1.617597, 4.477274, 36.280598], [1.617597, 4.477274, 44.370135], [4.479097, 4.107226, 27.619382], [4.479097, 4.107226, 35.708919], [4.479097, 4.107226, 43.798456], [5.33884, 5.646908, 21.838069], [5.33884, 5.646908, 29.927606], [5.33884, 5.646908, 38.017143], [5.33884, 5.646908, 46.10668], [3.24566, 2.785408, 29.927606], [3.24566, 2.785408, 38.017143], [3.24566, 2.785408, 46.10668], [0.0, -0.0, 23.860453], [0.0, -0.0, 31.94999], [0.0, -0.0, 40.039527], [2.8615, 2.8615, 23.860453], [2.8615, 2.8615, 31.94999], [2.8615, 2.8615, 40.039527], [2.8615, 2.8615, -0.0], [0.0, -0.0, 27.905222], [0.0, -0.0, 35.994759], [0.0, -0.0, 44.084296], [2.8615, 2.8615, 27.905222], [2.8615, 2.8615, 35.994759], [2.8615, 2.8615, 44.084296], [2.892675, 5.571609, 25.882837], [2.892675, 5.571609, 33.972374], [2.892675, 5.571609, 42.061911], [5.691825, 2.710109, 25.882837], [5.691825, 2.710109, 33.972374], [5.691825, 2.710109, 42.061911], [2.830325, 0.151391, 21.838069], [2.830325, 0.151391, 29.927606], [2.830325, 0.151391, 38.017143], [2.830325, 0.151391, 46.10668], [0.031175, 3.012891, 29.927606], [0.031175, 3.012891, 38.017143], [0.031175, 3.012891, 46.10668]]}, "structure_after_relaxing_A": {"symbols": ["O", "O", "O", "O", "O", "O", "O", "O", "O", "O", "O", "O", "O", "O", "O", "O", "O", "O", "O", "O", "O", "O", "O", "O", "O", "O", "O", "O", "O", "O", "O", "O", "O", "Ta", "Ta", "Ta", "Ta", "Ta", "Ta", "Ta", "Ta", "Ta", "Ta", "Ta", "K", "K", "K", "K", "K", "K", "K", "K", "K", "K", "K", "O", "O", "O", "O", "O", "O", "O", "O", "O", "O", "O", "O", "O", "O", "O", "O", "O", "O", "O", "O", "O", "O", "O", "O", "O", "O", "O", "O", "O", "O", "O", "O", "O", "O", "O", "O", "O", "O", "O", "Sn", "Sn", "Sn", "Sn", "Sn", "Sn", "Sn", "Sn", "Sn", "Sn", "Sn", "Sn", "Sn", "Sr", "Sr", "Sr", "Sr", "Sr", "Sr", "Sr", "Sr", "Sr", "Sr", "Sr", "Sr", "Sr"], "cell": [[5.723, 0.0, 0.0], [0.0, 5.723, 0.0], [0.0, 0.0, 48.129064]], "positions": [[1.40457, 1.406753, 47.914944], [1.430734, 1.430752, 7.94092], [1.406792, 1.422414, 15.871698], [4.292234, 1.430748, 7.941312], [4.271055, 1.443412, 15.890478], [1.4031, 4.336019, 47.90928], [1.430766, 4.292252, 7.94092], [1.408436, 4.303817, 15.872229], [4.292266, 4.292248, 7.941312], [4.269014, 4.283157, 15.891453], [0.062618, 0.004204, 1.971994], [0.000308, 1.4e-05, 9.926395], [0.010561, -0.00147, 17.86596], [2.7779, 2.868353, 2.028569], [2.861192, 2.861514, 9.926395], [2.803283, 2.857709, 17.85999], [1.40749, 1.421844, 4.000441], [1.430734, 1.430752, 11.911871], [1.438564, 1.395039, 19.927575], [4.276788, 1.441251, 3.956818], [4.292234, 1.430748, 11.911478], [4.269914, 1.422435, 19.799404], [1.407878, 4.310976, 4.001929], [1.430766, 4.292252, 11.911871], [1.443668, 4.32014, 19.919071], [4.277589, 4.291031, 3.957974], [4.292266, 4.292248, 11.911478], [4.260328, 4.303765, 19.800167], [5.701531, 5.726691, 5.961485], [5.722692, 5.722986, 13.896953], [2.859201, 2.864068, 5.960742], [2.861808, 2.861486, 13.896953], [2.990947, 2.832459, 21.781645], [-0.025996, 0.01843, 0.005866], [0.0, 0.0, 7.941116], [0.106356, 0.00406, 15.877686], [2.8615, 2.8615, 7.941116], [2.963386, 2.865474, 15.879134], [0.10387, 0.003561, 3.985114], [0.0, 0.0, 11.911674], [0.056359, 0.03669, 19.855717], [2.959644, 2.865321, 3.961867], [2.8615, 2.8615, 11.911674], [2.942287, 2.904289, 19.849733], [2.886904, 5.73261, 1.993865], [2.861526, 5.722923, 9.926395], [2.900854, 5.736237, 17.842987], [5.748595, 2.873947, 1.992867], [5.722974, 2.861423, 9.926395], [5.771125, 2.872757, 17.860665], [2.890117, 0.000497, 5.963909], [2.861474, 7.7e-05, 13.896953], [0.023905, 2.861552, 5.964759], [2.6e-05, 2.861577, 13.896953], [0.027622, 2.897429, 21.87835], [1.34362, 1.519956, 23.687029], [1.243903, 1.615774, 31.664151], [1.240013, 1.618169, 39.763454], [4.145417, 1.252387, 24.02943], [4.105403, 1.245726, 32.235829], [4.101271, 1.240317, 40.326596], [4.338238, 1.422763, 0.011662], [1.65738, 4.485161, 23.658214], [1.617597, 4.477274, 31.664151], [1.620963, 4.479271, 39.761834], [4.440753, 4.147102, 24.098604], [4.479097, 4.107226, 32.235829], [4.482409, 4.101709, 40.325857], [4.319122, 4.339277, 0.00434], [0.34144, 0.0545, 25.892671], [0.38416, 0.076092, 33.972374], [0.362256, 0.066278, 42.058126], [2.520519, 2.92132, 25.890984], [2.47734, 2.937592, 33.972374], [2.499791, 2.932359, 42.061264], [1.239209, 1.622422, 28.177037], [1.243903, 1.615774, 36.280598], [1.200945, 1.646415, 44.323674], [4.097934, 1.233778, 27.628682], [4.105403, 1.245726, 35.708919], [4.07593, 1.20465, 43.863254], [1.629462, 4.484615, 28.182496], [1.617597, 4.477274, 36.280598], [1.653594, 4.50843, 44.331527], [4.500425, 4.086731, 27.636316], [4.479097, 4.107226, 35.708919], [4.507373, 4.07006, 43.870307], [5.530992, 5.704421, 21.781295], [5.342233, 5.647585, 29.931506], [5.33884, 5.646908, 38.017143], [5.485251, 5.702419, 46.12116], [3.24412, 2.782673, 29.932164], [3.24566, 2.785408, 38.017143], [3.137593, 2.814793, 46.103377], [0.034325, -0.024751, 23.865517], [0.0, 0.0, 31.94999], [-0.003446, -0.001812, 40.035368], [2.858733, 2.852269, 23.869037], [2.8615, 2.8615, 31.94999], [2.864227, 2.859921, 40.036256], [2.861634, 2.879455, 0.00408], [-0.002899, -0.002032, 27.90985], [0.0, 0.0, 35.994759], [0.012678, -0.01268, 44.078538], [2.870164, 2.863413, 27.909775], [2.8615, 2.8615, 35.994759], [2.845763, 2.848357, 44.083464], [2.882414, 5.600594, 25.853215], [2.892675, 5.571609, 33.972374], [2.886892, 5.568073, 42.067439], [5.707496, 2.720055, 25.862538], [5.691825, 2.710109, 33.972374], [5.695446, 2.707039, 42.069088], [2.89172, 0.081677, 21.907089], [2.830875, 0.152878, 29.922264], [2.830325, 0.151391, 38.017143], [2.869499, 0.069848, 46.137764], [0.032773, 3.012308, 29.920004], [0.031175, 3.012891, 38.017143], [-0.013636, 2.925639, 46.140113]]}}, "run_times": ["r²SCAN relaxation of a strained layer in the DFT code, 4 runs (20 atoms): 24 to 42 s each on 16 vCPUs (AMD EPYC, Intel Xeon).", "r²SCAN bands and permittivity of a strained layer in the DFT code, 2 runs (20 atoms): 44 to 63 s each on 16 vCPUs (AMD EPYC).", "r²SCAN, HSE06, dielectric-dependent hybrid and spin–orbit levels of a strained layer in the DFT code, 2 runs (20 atoms): 90 to 184 s each on 16 vCPUs (AMD EPYC, Intel Xeon).", "r²SCAN relaxation of the superlattice (120 atoms): 229 s on 16 vCPUs (AMD EPYC)."]}